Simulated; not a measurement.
{"material": "amorphous Fe₈₄B₁₁Co₅", "nominal_atomic_percent": {"B": 11.0, "Co": 5.0, "Fe": 84.0}, "how_its_cells_were_made": "The learned potential PET-OMat-S 1.0 cooled 4 melts of about 100 atoms (starting temperature 2500 to 2600 K) at 69 to 200 K/ps, with its pressure corrected to DFT's, to 45% of their starting temperature, and then to 300 K in a few ps. VASP, in r²SCAN at one k-point, with collinear spin from a ferromagnetic start, then relaxed each glass's atoms and volume at 0 K. So fast a quench leaves more disorder than a real glass has, and the composition may really crystallise or unmix.", "cell": "Number 4 of 4. One cell's values scatter about the glass's.", "atoms_in_the_cell": {"B": 11, "Co": 5, "Fe": 84}, "structure": {"method": "A learned potential's quench, relaxed in r²SCAN by VASP.", "cubic_cell_side_angstrom": 10.393, "positions_angstrom": {"B": [[1.79, 5.95, 9.71], [2.21, 0.01, 1.0], [8.66, 1.08, 0.12], [1.52, 0.99, 4.88], [7.84, 7.89, 1.63], [9.54, 8.82, 9.6], [6.42, 0.55, 7.83], [9.52, 2.38, 3.76], [5.02, 2.22, 1.6], [0.91, 3.17, 1.1], [6.08, 4.55, 9.93]], "Co": [[6.13, 0.41, 5.87], [7.05, 3.61, 0.98], [1.17, 3.79, 6.83], [8.49, 6.32, 7.63], [0.4, 8.0, 4.94]], "Fe": [[9.13, 8.53, 7.54], [2.73, 0.43, 9.36], [9.12, 4.35, 6.42], [1.89, 1.13, 7.07], [8.19, 9.02, 5.25], [5.3, 2.72, 5.27], [0.41, 1.01, 1.05], [10.37, 10.25, 6.1], [2.67, 7.51, 6.28], [6.64, 1.02, 0.92], [4.69, 6.89, 7.31], [5.53, 0.69, 3.35], [5.48, 3.89, 7.99], [4.62, 6.63, 4.81], [7.49, 9.83, 2.99], [7.67, 10.01, 9.38], [2.2, 9.46, 5.13], [4.15, 4.54, 3.92], [10.15, 0.1, 3.61], [1.08, 8.86, 2.34], [1.29, 9.02, 7.69], [4.2, 5.62, 9.65], [9.21, 8.15, 3.21], [7.84, 7.73, 9.84], [3.75, 2.35, 3.2], [9.6, 2.38, 7.86], [0.33, 5.16, 0.66], [1.09, 9.06, 10.3], [9.65, 3.78, 2.24], [6.34, 6.25, 0.88], [2.03, 6.77, 1.13], [6.49, 4.82, 5.97], [6.88, 7.1, 5.97], [4.77, 2.61, 9.95], [8.77, 6.2, 4.75], [3.87, 9.52, 7.39], [9.29, 3.01, 10.36], [8.44, 5.88, 2.29], [3.39, 8.66, 0.92], [2.83, 7.73, 9.04], [0.26, 6.32, 6.56], [6.54, 8.8, 7.56], [5.22, 0.04, 9.42], [0.14, 4.26, 4.44], [5.18, 8.02, 9.57], [6.44, 6.13, 8.61], [10.26, 2.14, 5.56], [1.09, 2.41, 9.41], [2.47, 4.21, 0.01], [8.47, 1.62, 2.23], [4.64, 1.62, 7.53], [2.57, 7.34, 3.59], [7.83, 4.13, 8.45], [5.15, 8.83, 5.38], [6.65, 7.61, 3.41], [2.73, 2.13, 1.05], [9.88, 7.43, 0.94], [2.07, 5.47, 5.04], [3.8, 0.75, 5.27], [8.44, 5.45, 10.25], [4.62, 4.28, 1.47], [0.17, 7.05, 9.06], [3.01, 3.22, 8.25], [6.37, 5.28, 3.38], [2.25, 5.64, 7.82], [7.17, 1.98, 9.12], [10.34, 4.7, 8.64], [8.06, 3.66, 4.41], [4.43, 6.63, 2.18], [4.3, 0.38, 1.18], [8.0, 1.18, 4.66], [2.1, 4.4, 2.57], [4.38, 8.93, 3.14], [6.31, 2.91, 3.04], [9.03, 9.68, 1.08], [1.06, 2.21, 3.12], [7.32, 2.52, 6.69], [6.11, 8.96, 1.17], [10.18, 0.35, 9.01], [2.48, 2.94, 5.13], [2.54, 0.28, 3.04], [8.31, 0.38, 7.1], [3.89, 4.68, 6.4], [0.43, 6.27, 3.07]]}}, "density": {"method": "The volume that VASP's r²SCAN gave after the learned potential's quench.", "known_error": "Against 31 measured amorphous metals it was 3% high on average, and its root-mean-square error in a change was 9%.", "g_per_cm3": 7.55}}